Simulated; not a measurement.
{"formula": "K4ThSe4", "space_group": "C2/m", "property": "relaxed structure and formation energy", "method": {"name": "r²SCAN+rVV10", "program": "our DFT code"}, "notes": ["A learned potential took the relaxation's first steps, and DFT finished it. No distortion of lower symmetry was looked for, except any that an order of spins or orbitals brings, so the crystal may be unstable against one.", "The values with spin–orbit coupling rest on a further run, with no atom moved. All the others leave it out. In our tests on ThN and ThTe, the coupling raised the formation energy by 0.01 eV per atom in our DFT code, but by 0.06 and 0.03 in VASP.", "The hull is built from a list of measured and predicted phases of these elements, in the same method. Most of those were relaxed by a learned potential and then loosely by DFT, which in a few left the potential's cell as it was.", "In our tests the cohesive energies of Th to Cm missed by up to 1 eV per atom.", "A label such as K1 counts that element's sites, in the structure's order.", "The formation energy is relative to bcc K, fcc Th and trigonal Se.", "Our list of phases has no other structure of this formula, so none was compared.", "Thorium has no stable isotope, so this crystal is radioactive.", "The gap in r²SCAN+rVV10 is typically 20 to 30% too narrow, by our tests."], "values": {"formation_energy_eV_per_atom": -1.598, "energy_above_hull_meV_per_atom": 67, "cohesive_energy_eV_per_atom": 3.91, "band_gap_eV": 2.01, "gap_is_direct": true, "least_direct_gap_eV": 2.01, "density_g_per_cm3": 3.57, "volume_Å3_per_atom": 36.39, "magnetic_order": "none", "formation_energy_with_spin_orbit_eV_per_atom": -1.597, "band_gap_with_spin_orbit_eV": 1.98, "least_direct_gap_with_spin_orbit_eV": 1.98, "dimensions_of_bonding": 3, "is_polar": false, "nearest_neighbours_Å": {"Th–Se": 2.89, "K–Se": 3.16}, "neighbours": {"K1": "5 Se (2 at 3.20, 1 at 3.24 and 2 at 3.36 Å) [distorted KSe₅ square pyramid]", "K2": "4 Se (2 at 3.16, 1 at 3.17 and 1 at 3.26 Å) [KSe₄, with angles of 83, 91, 104 and 170°]", "Th": "6 Se (2 at 2.89 and 4 at 2.99 Å) [ThSe₆ octahedron, angles 83 to 97°]", "Se1": "1 Th at 2.89 Å and 5 K (2 at 3.16, 2 at 3.20 and 1 at 3.26 Å)", "Se2": "2 Th at 2.99 Å and 4 K (1 at 3.17, 1 at 3.24 and 2 at 3.36 Å)"}, "shortest_distances_of_other_pairs_Å": {"K–K": 3.93}, "lowest_mixture_of_other_formulas": [{"formula": "K2ThSe3", "space_group": "C2/m", "share_of_atoms": 0.667, "formation_energy_eV_per_atom": -1.852, "structure_is_from": "Alexandria"}, {"formula": "K2Se", "space_group": "Fm-3m", "share_of_atoms": 0.333, "formation_energy_eV_per_atom": -1.292, "structure_is_from": "the Materials Project"}], "energy_above_that_mixture_meV_per_atom": 67}, "structure": {"cell": {"a": 15.48, "b": 4.494, "c": 10.925, "beta": 120.47}, "sites": [["K", "4i", 0.2055, 0, 0.8293], ["K", "4i", 0.3706, 0, 0.5934], ["Th", "2a", 0, 0, 0], ["Se", "4i", 0.1909, 0, 0.2624], ["Se", "4i", 0.4286, 0, 0.1072]], "relaxed_in": "r²SCAN+rVV10", "before_relaxation": {"source": "a calculated one from the Alexandria database", "space_group": "C2/m", "cell": {"a": 15.702, "b": 4.529, "c": 11.244, "beta": 121.56}, "sites": [["K", "4i", 0.2041, 0, 0.8287], ["K", "4i", 0.3689, 0, 0.5988], ["Th", "2a", 0, 0, 0], ["Se", "4i", 0.1929, 0, 0.2618], ["Se", "4i", 0.43, 0, 0.1033]]}}, "notes_on_the_results": {"notes": ["Through its 6 Se, Th shares edges with 2 Th. That count leaves out K.", "The relaxed crystal is itself among the listed phases, one from Alexandria.", "No moments survive from a start with parallel spins.", "The band gap is direct, at Γ. The valence bands are as high at the zone-boundary point k = (0, 0, 0.5), to within 0.01 eV. Here k is in the reciprocal axes of the conventional cell."], "on_the_method": {"known_error": "On compounds with a large volume per atom in our tests, it missed measured formation enthalpies by 0.06 eV per atom and volumes by 1.7% on average. Its competing phases and elements may have used any of our builds. Put on one zero, their energies agreed within 0.13 meV per atom in nine of ten, but about one magnetic run in fifty ended in another state."}}, "run_times": {"relaxation_and_ground_state": ["The learned potential PET-MAD, first guess at the structure, which DFT may not use (9 atoms): 7 s on 4 vCPUs (AMD EPYC).", "Our DFT code, r²SCAN+rVV10 single point, 2 runs (9 atoms): 5 s (24 k-points) and 21 s (30 k-points, spin-polarised) on 4 vCPUs (Intel Xeon).", "Our DFT code, r²SCAN+rVV10 relaxation, 2 runs (9 atoms): 6 s (120 k-points, 2 steps) and 11 s (30 k-points, 8 steps) on 16 vCPUs (Intel Xeon).", "Our DFT code, r²SCAN+rVV10 single point with band energies (9 atoms, 30 k-points, bands at 90 k-points): 9 s on 16 vCPUs (Intel Xeon).", "Our DFT code, r²SCAN+rVV10 single point with band energies (9 atoms, 30 k-points, bands at 22 k-points): 10 s on 4 vCPUs (Intel Xeon).", "Our DFT code, r²SCAN+rVV10+SOC single point with band energies (9 atoms, 24 k-points, bands at 10 k-points): 7 s on 16 vCPUs (Intel Xeon).", "Together these used 12 vCPU-minutes."]}}